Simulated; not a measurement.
{"formula": "Cs3CrO4", "space_group": "C2", "property": "Bader charges", "method": {"name": "r²SCAN+U (U = 1 eV on Cr), with Bader's analysis of the density", "program": "our DFT code", "known_error": "In our tests on over 100 crystals, our DFT code's and VASP's mean charges of an element differed by 0.01 e in the median, and by about 0.3 e at most, in perchlorates, where our DFT code's match a calculation with all the electrons."}, "notes": ["A Bader charge is not an oxidation state: in a salt it's usually smaller, and in an alloy it also counts how the atoms share the space.", "Our own script averages the atoms' charges, and gives any maximum of the density on a bond between two like atoms of a non-metal or metalloid to those atoms.", "The remaining notes are on the crystal's structure and ground state.", "r²SCAN+U can choose the wrong magnetic order, or give one to a crystal that really has none.", "With a U, an order of the d orbitals can distort a crystal far more than it really does."], "caution": "The crystal's structure or ground state is in some doubt; see the notes after the results.", "structure": {"cell": {"a": 10.853, "b": 6.745, "c": 6.333, "beta": 125.19}, "sites": [["Cs", "2a", 0, 0, 0], ["Cs", "4c", 0.239, 0.4921, 0.244], ["Cr", "2b", 0, 0.5378, 0.5], ["O", "4c", 0.0036, 0.6841, 0.7234], ["O", "4c", 0.1607, 0.4003, 0.6439]], "relaxed_in": "r²SCAN+U (U = 1 eV on Cr)", "starting_structure": "a calculated one from the Alexandria database"}, "values": {"mean_charges_e": {"Cs": 0.85, "Cr": 2.06, "O": -1.15}, "mean_basin_volumes_Å3": {"Cs": 35.8, "Cr": 7.9, "O": 18.5}}, "ground_state": {"method": "r²SCAN+U", "program": "our DFT code", "energy_above_hull_meV_per_atom": 33, "magnetic_order": "ferromagnetic", "kind_of_order_is_decided_in_this_method": false}, "notes_on_the_results": {"notes": ["The remaining notes are on the crystal's structure and ground state.", "The crystal's relaxation began in space group Imm2 with 8 atoms in the primitive cell, and didn't keep that symmetry.", "The crystal lies 33 meV per atom above another structure of this formula, one built by analogy with a form of Cs₃VO₄, in space group Pnma.", "The magnetic order is undecided, since the lowest states are too close to rank with confidence.", "The gap depends on the order: in r²SCAN+U and on the same k-points, another state, with opposed spins and no net moment, has a gap that is 0.09 eV wider.", "In our tests on oxides of tetravalent or pentavalent Cr, so narrow a gap in r²SCAN with a U was typically a quarter of HSE06's. So it may be several times too narrow, though the only one that we could set against measurement was too wide."]}, "run_times": {"this_property": ["Our DFT code, r²SCAN+U single point with Bader charges (8 atoms, 6×6×6 k-mesh, spin-polarised): 21 s on 16 vCPUs (AMD EPYC)."]}}